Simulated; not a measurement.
{"subject": "A step of wet etching: the Si–N bond of SiF₃–NHSiH₃, attacked in water by F⁻, with 4 further water molecules", "context": "The cluster is a free molecule that stands for one site of silicon nitride, with no lattice to hold it. The etchant is met in ammonium fluoride and buffered HF. Clusters and etchants are crossed systematically, so this needn't be a workable etch, and one step's rate isn't a film's etch rate.", "cluster_smiles": "F[Si:1](F)(F)[NH:2][SiH3]", "etchant_smiles": "[F-:3]", "numbered_atoms": "1 is the centre, 2 leaves it, and 3 or an atom like it attacks. Protons on N, O, S and halogens are free to move, so the names are of the starting forms.", "total_charge": -1, "method": {"search": "A learned potential (OrbMol-v2), with a correction for the solvent that we fitted to DFT, searched at random for the complexes, intermediates and saddles, with protons passing directly or by way of the other molecules. It kept only paths on which the named etchant breaks the named bond, though a water may bind the centre too, and which leave the cluster's other bonds whole. So an attack by another of the molecules, on another bond or on a capping group may be faster. Most of that search ran on a quicker network that we taught to copy the potential, which then refined the lowest. All structures are closed shells, so no path by way of radicals, or of the solid's own electrons and holes, was searched.", "structures_and_vibrations": "B3LYP-D4 in PySCF, in a C-PCM continuum of water with SMD's radii (but at least 2 Å for metals), then converged the lowest candidates, followed each saddle downhill to both its ends by relaxations in short steps, and gave the vibrations, by differences of its forces. Its basis is def2-SVP on H to F, and def2-TZVP on heavier atoms without the main groups' f functions, with diffuse functions on N, chalcogens and halogens. Every structure, vibration and energy here is from DFT or beyond. ", "energies": "Final energies are single points by PySCF, in the def2-TZVPD basis with density fitting, in SMD's continuum of water at 25 °C, with SMD18's radii for Br and I and at least 2 Å for each metal. Elements past Kr have def2's scalar-relativistic core potentials, and there is no other relativity, no spin–orbit coupling and no counterpoise correction. The second continuum is C-PCM, with 1.2 times the van der Waals radii (1.32 Å for H, and at least 2.4 Å for metals) and no surface tensions. The values in a vacuum are on the same structures. There most ions with two or more negative charges don't bind their last electrons, which only the basis holds in. CCSD(T) is a composite estimate of its basis limit in a vacuum, with ωB97M-V's solvation energy added: Hartree–Fock in quadruple zeta, MP2's correlation extrapolated from triple and quadruple zeta (both by PySCF), and Psi4's DLPNO-CCSD(T) less its local MP2 in triple zeta, with its normal cut-offs, but for a tight one on pairs and looser ones on triples. The bases are jun-cc-pV(n+d)Z for H, B to F and Al to Cl, cc-pwCVnZ for the d block, and aug-cc-pwCVnZ less its highest diffuse shell for the heavier p block, with core potentials from Cu on. The d block's outer cores and the heavier p block's d shells are correlated, and other cores are frozen. On 14 small reactions of ours, the local approximation was 0.014 eV (0.6% of their mean size) from canonical CCSD(T) on average, and at most 0.04 eV (3%), and bound every complex a little too weakly.", "charges_and_bond_orders": "Charges, Wiberg's bond orders (both in intrinsic atomic orbitals) and frontier levels are ωB97M-V's in SMD. Atoms are numbered by their lines in that point's own structure, and angles are in degrees.", "free_energies": "A free energy adds to each method's energy the zero-point and thermal terms of a rigid rotor and harmonic oscillator, with Grimme's free-rotor entropy for soft modes, at 1 mol/L. Each state is the lowest arrangement that was found for it, with no symmetry number or entropy of conformers, so values are for one bond. Changes of conformer and of hydrogen bonds, the moves of protons away from an intermediate's centre or within the reactants' and products' complexes, and a metal's uptake of water are all taken to be fast.", "barriers_and_rates": "The barrier is the largest rise in free energy along the path, from the separate reactants, their complex, or any intermediate that is reached before that rise's top. B3LYP-D4, with estimated thermal terms, judges which minima off the path are so reached. But where such a minimum seemed deep enough to raise the barrier, and its way in lay within about 30 kJ/mol of that top, ωB97M-V at 25 °C settles it for all methods. Every method's barrier is along the path that is lowest by ωB97M-V, which needn't be its own lowest. Rates are Eyring's, with no tunnelling or recrossing. The continuum is that of pure water at 25 °C at every temperature, which is a rough stand-in for a hot or concentrated bath, and its own entropy is counted in the energy. Bringing molecules together costs a gas's entropy here, so a barrier from the separate reactants probably grows too fast with temperature, by roughly 15 kJ/mol in 100 K, and these rates give no reliable activation energy."}, "known_errors": "These calculations missed their check against measurements, in every method. On 31 measured rates of molecules in water, ωB97M-V's barriers are 13 kJ/mol (17%) off on average, which is over a hundredfold in rate. It orders 49 of 53 clearly different pairs of molecules' rates rightly, but its differences are about as far off as the measured ones are large. Against 19 etch rates of Si, Ge and their compounds, each taken as one site's barrier, it's 27 kJ/mol (30%) off, and orders only 16 of 21 clear pairs rightly, so it doesn't predict selectivities. Its 22 activation energies are 30 kJ/mol (51%) too low on average. No molecule tested an oxidation, fluoride's attack on Si, or any bond of Si or Ge but Si–O, and nothing tested HfO₂, ZrO₂, a low-k film or any III–V compound but AlN. For Si–N bonds, ωB97M-V's barriers are 38 kJ/mol (40%) too low on average against six etch rates of silicon nitride, and they wrongly make it faster than silica in dilute HF. In our own tests, three new searches in place of the one, with an earlier and less thorough way of following them up, moved 102 barriers by 4 kJ/mol (6%) on average, 13 of them by over 10, and by at most 26. Converging and vibrating the structures again in a triple-zeta basis on every atom moved 21 smaller cases' barriers by 1.2 kJ/mol (1.4%) on average, and by at most 4. The forces leave out the grid's response. Adding it, on a finer grid, moved 34 structures' free energies by 0.3 kJ/mol on average (0.4% of a typical barrier), and by at most 3.", "separate_reactants": {"about": "The zero of every level is the cluster alone at 1 mol/L, and the etchant together with its waters at 1 mol/L, each in the continuum. The etchant's waters are arranged as in a further search, for forms with fewer hydrogen bonds, whose softer vibrations lower the free energy. ", "cluster": {"centre": "Si2", "centre's_charge": 2.09, "centre's_neighbours": [{"atoms": "Si2–N5", "group": "NH(Si), which leaves", "length_ang": 1.665, "bond_order": 0.86, "charge": -1.22, "hydrogen_bonds_accepted": 0}, {"atoms": "Si2–F1", "group": "F", "length_ang": 1.595, "bond_order": 0.65, "charge": -0.57, "hydrogen_bonds_accepted": 0, "angle_from_the_leaving_atom": 115}, {"atoms": "Si2–F3", "group": "F", "length_ang": 1.59, "bond_order": 0.65, "charge": -0.57, "hydrogen_bonds_accepted": 0, "angle_from_the_leaving_atom": 111}, {"atoms": "Si2–F4", "group": "F", "length_ang": 1.592, "bond_order": 0.65, "charge": -0.57, "hydrogen_bonds_accepted": 0, "angle_from_the_leaving_atom": 113}], "highest_filled_eV": -10.574, "lowest_empty_eV": 0.729, "imaginary_modes_counted_as_real_per_cm": ["52i"]}, "etchant_with_its_waters": {"molecules": "F⁻ + 4 H₂O", "highest_filled_eV": -11.175, "imaginary_modes_counted_as_real_per_cm": ["52i", "10i"]}}, "mechanism": "associative: the centre takes a new group, and the bond breaks afterwards", "lowest_path_found": [{"point": "the reactants' complex", "molecules": "Si₂H₄NF₃ + F⁻ + 4 H₂O", "free_energy_at_25_C_kJ_per_mol": {"ωB97M-V": 33.8, "PBE0-D3(BJ)": 31.0, "r²SCAN-D4": 27.5, "LC-ωPBE-D3(BJ)": 36.9, "CCSD(T)": 36.7, "ωB97M-V in C-PCM": 33.9}, "energy_without_thermal_terms_by_ωB97M-V_kJ_per_mol": -36.3, "centre": "Si2", "centre's_charge": 2.07, "centre's_neighbours": [{"atoms": "Si2–N5", "group": "NH(Si), which leaves", "length_ang": 1.657, "bond_order": 0.88, "charge": -1.24, "hydrogen_bonds_accepted": 0}, {"atoms": "Si2–F1", "group": "F", "length_ang": 1.597, "bond_order": 0.65, "charge": -0.57, "hydrogen_bonds_accepted": 0, "angle_from_the_leaving_atom": 115}, {"atoms": "Si2–F3", "group": "F", "length_ang": 1.596, "bond_order": 0.65, "charge": -0.57, "hydrogen_bonds_accepted": 0, "angle_from_the_leaving_atom": 114}, {"atoms": "Si2–F4", "group": "F", "length_ang": 1.594, "bond_order": 0.65, "charge": -0.57, "hydrogen_bonds_accepted": 0, "angle_from_the_leaving_atom": 112}], "imaginary_modes_counted_as_real_per_cm": ["30i"]}, {"point": "saddle 1", "what": "Between the two ends of its descents, Si2–F7 forms.", "unstable_mode_per_cm": "31i", "that_mode_mostly_changes": ["Si2–F7"], "free_energy_at_25_C_kJ_per_mol": {"ωB97M-V": 39.2, "PBE0-D3(BJ)": 39.2, "r²SCAN-D4": 33.5, "LC-ωPBE-D3(BJ)": 42.8, "CCSD(T)": 43.5, "ωB97M-V in C-PCM": 38.9}, "energy_without_thermal_terms_by_ωB97M-V_kJ_per_mol": -34.5, "centre": "Si2", "centre's_charge": 2.07, "centre's_neighbours": [{"atoms": "Si2–N5", "group": "NH(Si), which leaves", "length_ang": 1.66, "bond_order": 0.87, "charge": -1.22, "hydrogen_bonds_accepted": 0}, {"atoms": "Si2–F1", "group": "F", "length_ang": 1.596, "bond_order": 0.65, "charge": -0.57, "hydrogen_bonds_accepted": 0, "angle_from_the_leaving_atom": 115}, {"atoms": "Si2–F3", "group": "F", "length_ang": 1.596, "bond_order": 0.65, "charge": -0.57, "hydrogen_bonds_accepted": 0, "angle_from_the_leaving_atom": 115}, {"atoms": "Si2–F4", "group": "F", "length_ang": 1.594, "bond_order": 0.65, "charge": -0.57, "hydrogen_bonds_accepted": 0, "angle_from_the_leaving_atom": 111}, {"atoms": "Si2–F7", "group": "F", "length_ang": 3.212, "bond_order": 0, "charge": -0.68, "hydrogen_bonds_accepted": 4, "angle_from_the_leaving_atom": 61}]}, {"point": "intermediate 1", "what": "an adduct", "molecules": "Si₂H₄NF₄⁻ + 4 H₂O", "free_energy_at_25_C_kJ_per_mol": {"ωB97M-V": -19.4, "PBE0-D3(BJ)": -14.8, "r²SCAN-D4": -22.2, "LC-ωPBE-D3(BJ)": -11.5, "CCSD(T)": -12.9, "ωB97M-V in C-PCM": -25.3}, "energy_without_thermal_terms_by_ωB97M-V_kJ_per_mol": -107.3, "centre": "Si2", "centre's_charge": 1.99, "centre's_neighbours": [{"atoms": "Si2–N5", "group": "NH(Si), which leaves", "length_ang": 1.713, "bond_order": 0.78, "charge": -1.2, "hydrogen_bonds_accepted": 0}, {"atoms": "Si2–F1", "group": "F", "length_ang": 1.704, "bond_order": 0.5, "charge": -0.64, "hydrogen_bonds_accepted": 0, "angle_from_the_leaving_atom": 91}, {"atoms": "Si2–F3", "group": "F", "length_ang": 1.653, "bond_order": 0.57, "charge": -0.59, "hydrogen_bonds_accepted": 1, "angle_from_the_leaving_atom": 124}, {"atoms": "Si2–F4", "group": "F", "length_ang": 1.64, "bond_order": 0.59, "charge": -0.6, "hydrogen_bonds_accepted": 0, "angle_from_the_leaving_atom": 124}, {"atoms": "Si2–F7", "group": "F", "length_ang": 1.719, "bond_order": 0.49, "charge": -0.63, "hydrogen_bonds_accepted": 1, "angle_from_the_leaving_atom": 92}]}, {"point": "saddle 2", "what": "Between the two ends of its descents, Si2–O8 forms.", "unstable_mode_per_cm": "91i", "that_mode_mostly_changes": ["Si2–O8"], "free_energy_at_25_C_kJ_per_mol": {"ωB97M-V": 11.7, "PBE0-D3(BJ)": 24.1, "r²SCAN-D4": 12.6, "LC-ωPBE-D3(BJ)": 24.1, "CCSD(T)": 20.2, "ωB97M-V in C-PCM": 4.9}, "energy_without_thermal_terms_by_ωB97M-V_kJ_per_mol": -71.1, "centre": "Si2", "centre's_charge": 1.97, "centre's_neighbours": [{"atoms": "Si2–N5", "group": "NH(Si), which leaves", "length_ang": 1.746, "bond_order": 0.72, "charge": -1.2, "hydrogen_bonds_accepted": 0}, {"atoms": "Si2–F1", "group": "F", "length_ang": 1.721, "bond_order": 0.47, "charge": -0.6, "hydrogen_bonds_accepted": 1, "angle_from_the_leaving_atom": 89}, {"atoms": "Si2–F3", "group": "F", "length_ang": 1.682, "bond_order": 0.54, "charge": -0.6, "hydrogen_bonds_accepted": 1, "angle_from_the_leaving_atom": 158}, {"atoms": "Si2–F4", "group": "F", "length_ang": 1.682, "bond_order": 0.53, "charge": -0.64, "hydrogen_bonds_accepted": 0, "angle_from_the_leaving_atom": 92}, {"atoms": "Si2–F7", "group": "F", "length_ang": 1.655, "bond_order": 0.56, "charge": -0.62, "hydrogen_bonds_accepted": 0, "angle_from_the_leaving_atom": 106}, {"atoms": "Si2–O8", "group": "OH₂", "length_ang": 2.522, "bond_order": 0.14, "charge": -0.77, "hydrogen_bonds_accepted": 0, "angle_from_the_leaving_atom": 82}]}, {"point": "intermediate 2", "what": "an adduct", "molecules": "Si₂H₆NOF₄⁻ + 3 H₂O", "free_energy_at_25_C_kJ_per_mol": {"ωB97M-V": 9.3, "PBE0-D3(BJ)": 17.7, "r²SCAN-D4": 3.8, "LC-ωPBE-D3(BJ)": 16.6, "CCSD(T)": 21.0, "ωB97M-V in C-PCM": 1.4}, "energy_without_thermal_terms_by_ωB97M-V_kJ_per_mol": -84.7, "centre": "Si2", "centre's_charge": 1.94, "centre's_neighbours": [{"atoms": "Si2–N5", "group": "NH(Si), which leaves", "length_ang": 1.817, "bond_order": 0.61, "charge": -1.17, "hydrogen_bonds_accepted": 1}, {"atoms": "Si2–F1", "group": "F", "length_ang": 1.729, "bond_order": 0.47, "charge": -0.62, "hydrogen_bonds_accepted": 1, "angle_from_the_leaving_atom": 90}, {"atoms": "Si2–F3", "group": "F", "length_ang": 1.696, "bond_order": 0.52, "charge": -0.65, "hydrogen_bonds_accepted": 0, "angle_from_the_leaving_atom": 96}, {"atoms": "Si2–F4", "group": "F", "length_ang": 1.699, "bond_order": 0.52, "charge": -0.65, "hydrogen_bonds_accepted": 0, "angle_from_the_leaving_atom": 174}, {"atoms": "Si2–F7", "group": "F", "length_ang": 1.704, "bond_order": 0.49, "charge": -0.64, "hydrogen_bonds_accepted": 0, "angle_from_the_leaving_atom": 91}, {"atoms": "Si2–O9", "group": "OH₂", "length_ang": 1.939, "bond_order": 0.38, "charge": -0.71, "hydrogen_bonds_accepted": 0, "angle_from_the_leaving_atom": 90}]}, {"point": "saddle 3", "what": "Between the two ends of its descents, H17 moves from O9 to O8 and H20 moves from O8 to N5.", "unstable_mode_per_cm": "1087i", "that_mode_mostly_changes": ["N5–H20", "O8–H20"], "free_energy_at_25_C_kJ_per_mol": {"ωB97M-V": 26.3, "PBE0-D3(BJ)": 25.7, "r²SCAN-D4": 9.0, "LC-ωPBE-D3(BJ)": 27.8, "CCSD(T)": 39.6, "ωB97M-V in C-PCM": 15.8}, "energy_without_thermal_terms_by_ωB97M-V_kJ_per_mol": -61.8, "centre": "Si2", "centre's_charge": 1.95, "centre's_neighbours": [{"atoms": "Si2–N5", "group": "NH(Si), which leaves", "length_ang": 1.885, "bond_order": 0.52, "charge": -1.07, "hydrogen_bonds_accepted": 1}, {"atoms": "Si2–F1", "group": "F", "length_ang": 1.699, "bond_order": 0.51, "charge": -0.65, "hydrogen_bonds_accepted": 0, "angle_from_the_leaving_atom": 89}, {"atoms": "Si2–F3", "group": "F", "length_ang": 1.689, "bond_order": 0.52, "charge": -0.64, "hydrogen_bonds_accepted": 0, "angle_from_the_leaving_atom": 93}, {"atoms": "Si2–F4", "group": "F", "length_ang": 1.692, "bond_order": 0.53, "charge": -0.64, "hydrogen_bonds_accepted": 0, "angle_from_the_leaving_atom": 175}, {"atoms": "Si2–F7", "group": "F", "length_ang": 1.701, "bond_order": 0.49, "charge": -0.64, "hydrogen_bonds_accepted": 0, "angle_from_the_leaving_atom": 89}, {"atoms": "Si2–O9", "group": "OH₂", "length_ang": 1.901, "bond_order": 0.4, "charge": -0.72, "hydrogen_bonds_accepted": 0, "angle_from_the_leaving_atom": 89}], "other_changing_bonds": [{"atoms": "N5–H20", "length_ang": 1.292, "bond_order": 0.43}, {"atoms": "O8–H20", "length_ang": 1.227, "bond_order": 0.42}]}, {"point": "intermediate 3", "what": "an adduct", "molecules": "Si₂H₆NOF₄⁻ + 3 H₂O", "free_energy_at_25_C_kJ_per_mol": {"ωB97M-V": -40.5, "PBE0-D3(BJ)": -30.4, "r²SCAN-D4": -42.1, "LC-ωPBE-D3(BJ)": -35.1, "CCSD(T)": -29.7, "ωB97M-V in C-PCM": -46.5}, "energy_without_thermal_terms_by_ωB97M-V_kJ_per_mol": -134.1, "centre": "Si2", "centre's_charge": 1.96, "centre's_neighbours": [{"atoms": "Si2–N5", "group": "NH₂(Si), which leaves", "length_ang": 1.988, "bond_order": 0.41, "charge": -0.94, "hydrogen_bonds_accepted": 0}, {"atoms": "Si2–F1", "group": "F", "length_ang": 1.693, "bond_order": 0.53, "charge": -0.65, "hydrogen_bonds_accepted": 0, "angle_from_the_leaving_atom": 176}, {"atoms": "Si2–F3", "group": "F", "length_ang": 1.713, "bond_order": 0.48, "charge": -0.64, "hydrogen_bonds_accepted": 0, "angle_from_the_leaving_atom": 88}, {"atoms": "Si2–F4", "group": "F", "length_ang": 1.711, "bond_order": 0.48, "charge": -0.62, "hydrogen_bonds_accepted": 1, "angle_from_the_leaving_atom": 88}, {"atoms": "Si2–F7", "group": "F", "length_ang": 1.707, "bond_order": 0.51, "charge": -0.65, "hydrogen_bonds_accepted": 0, "angle_from_the_leaving_atom": 86}, {"atoms": "Si2–O8", "group": "OH", "length_ang": 1.743, "bond_order": 0.57, "charge": -0.9, "hydrogen_bonds_accepted": 1, "angle_from_the_leaving_atom": 90}]}, {"point": "saddle 4", "what": "Between the two ends of its descents, Si2–N5 breaks.", "unstable_mode_per_cm": "72i", "that_mode_mostly_changes": ["Si2–N5"], "free_energy_at_25_C_kJ_per_mol": {"ωB97M-V": -19.6, "PBE0-D3(BJ)": -10.5, "r²SCAN-D4": -23.4, "LC-ωPBE-D3(BJ)": -10.2, "CCSD(T)": -10.8, "ωB97M-V in C-PCM": -27.2}, "energy_without_thermal_terms_by_ωB97M-V_kJ_per_mol": -103.4, "centre": "Si2", "centre's_charge": 2.02, "centre's_neighbours": [{"atoms": "Si2–N5", "group": "NH₂(Si), which leaves", "length_ang": 3.039, "bond_order": 0.06, "charge": -1.01, "hydrogen_bonds_accepted": 0}, {"atoms": "Si2–F1", "group": "F", "length_ang": 1.657, "bond_order": 0.57, "charge": -0.61, "hydrogen_bonds_accepted": 0, "angle_from_the_leaving_atom": 72}, {"atoms": "Si2–F3", "group": "F", "length_ang": 1.687, "bond_order": 0.52, "charge": -0.65, "hydrogen_bonds_accepted": 0, "angle_from_the_leaving_atom": 91}, {"atoms": "Si2–F4", "group": "F", "length_ang": 1.694, "bond_order": 0.52, "charge": -0.65, "hydrogen_bonds_accepted": 0, "angle_from_the_leaving_atom": 80}, {"atoms": "Si2–F7", "group": "F", "length_ang": 1.642, "bond_order": 0.57, "charge": -0.62, "hydrogen_bonds_accepted": 0, "angle_from_the_leaving_atom": 173}, {"atoms": "Si2–O8", "group": "OH", "length_ang": 1.676, "bond_order": 0.69, "charge": -0.9, "hydrogen_bonds_accepted": 1, "angle_from_the_leaving_atom": 75}]}, {"point": "the products' complex", "molecules": "SiHOF₄⁻ + SiH₅N + 3 H₂O", "free_energy_at_25_C_kJ_per_mol": {"ωB97M-V": -34.4, "PBE0-D3(BJ)": -30.2, "r²SCAN-D4": -40.5, "LC-ωPBE-D3(BJ)": -26.1, "CCSD(T)": -28.4, "ωB97M-V in C-PCM": -45.7}, "energy_without_thermal_terms_by_ωB97M-V_kJ_per_mol": -120.7, "centre": "Si2", "centre's_charge": 2.03, "centre's_neighbours": [{"atoms": "Si2–N5", "group": "NH₂(Si), which leaves", "length_ang": 3.745, "bond_order": 0, "charge": -1.01, "hydrogen_bonds_accepted": 1}, {"atoms": "Si2–F1", "group": "F", "length_ang": 1.693, "bond_order": 0.51, "charge": -0.64, "hydrogen_bonds_accepted": 0}, {"atoms": "Si2–F3", "group": "F", "length_ang": 1.652, "bond_order": 0.57, "charge": -0.6, "hydrogen_bonds_accepted": 1}, {"atoms": "Si2–F4", "group": "F", "length_ang": 1.698, "bond_order": 0.52, "charge": -0.65, "hydrogen_bonds_accepted": 0}, {"atoms": "Si2–F7", "group": "F", "length_ang": 1.642, "bond_order": 0.59, "charge": -0.61, "hydrogen_bonds_accepted": 0}, {"atoms": "Si2–O8", "group": "OH", "length_ang": 1.649, "bond_order": 0.74, "charge": -0.93, "hydrogen_bonds_accepted": 1}]}], "barrier": {"at_25_C_kJ_per_mol": {"ωB97M-V": 45.8, "PBE0-D3(BJ)": 40.5, "r²SCAN-D4": 34.9, "LC-ωPBE-D3(BJ)": 42.8, "CCSD(T)": 52.5, "ωB97M-V in C-PCM": 41.0}, "range_over_the_methods_kJ_per_mol": 17.6, "that_range_as_percent_of_ωB97M-V's_barrier": 38, "by_ωB97M-V_it_runs": "from intermediate 1 to saddle 3", "its_parts_by_ωB97M-V_kJ_per_mol": {"energy_in_a_vacuum": 91.8, "the_continuum": -46.3, "zero_point_energy": -7.3, "thermal_enthalpy": -6.3, "minus_T_times_entropy": 13.9}, "the_same_rise_by_the_structures'_B3LYP-D4_kJ_per_mol": 42.2}, "rates": [{"celsius": 25, "barrier_by_ωB97M-V_kJ_per_mol": 45.8, "log10_of_the_rate_per_second_with_1_mol_per_L_of_etchant": {"ωB97M-V": 4.8, "PBE0-D3(BJ)": 5.7, "r²SCAN-D4": 6.7, "LC-ωPBE-D3(BJ)": 5.3, "CCSD(T)": 3.6, "ωB97M-V in C-PCM": 5.6}}, {"celsius": 80, "barrier_by_ωB97M-V_kJ_per_mol": 50.9, "log10_of_the_rate_per_second_with_1_mol_per_L_of_etchant": {"ωB97M-V": 5.3, "PBE0-D3(BJ)": 5.3, "r²SCAN-D4": 6.2, "LC-ωPBE-D3(BJ)": 4.8, "CCSD(T)": 4.7, "ωB97M-V in C-PCM": 5.4}}], "another_path": {"mechanism": "associative: the centre takes a new group, and the bond breaks afterwards", "points": ["the reactants' complex", "saddle 1", "intermediate 1", "saddle 2", "intermediate 2", {"point": "saddle 5", "what": "Between the two ends of its descents, H12 moves from O11 to N5.", "unstable_mode_per_cm": "1039i", "that_mode_mostly_changes": ["O11–H12", "N5–H12"], "free_energy_at_25_C_kJ_per_mol": {"ωB97M-V": 28.5, "PBE0-D3(BJ)": 28.6, "r²SCAN-D4": 10.5, "LC-ωPBE-D3(BJ)": 30.8, "CCSD(T)": 43.2, "ωB97M-V in C-PCM": 20.4}, "energy_without_thermal_terms_by_ωB97M-V_kJ_per_mol": -64.4, "centre": "Si2", "centre's_charge": 1.96, "centre's_neighbours": [{"atoms": "Si2–N5", "group": "NH₂(Si), which leaves", "length_ang": 1.893, "bond_order": 0.52, "charge": -1.05, "hydrogen_bonds_accepted": 0}, {"atoms": "Si2–F1", "group": "F", "length_ang": 1.693, "bond_order": 0.51, "charge": -0.65, "hydrogen_bonds_accepted": 0, "angle_from_the_leaving_atom": 89}, {"atoms": "Si2–F3", "group": "F", "length_ang": 1.694, "bond_order": 0.53, "charge": -0.65, "hydrogen_bonds_accepted": 0, "angle_from_the_leaving_atom": 178}, {"atoms": "Si2–F4", "group": "F", "length_ang": 1.699, "bond_order": 0.49, "charge": -0.64, "hydrogen_bonds_accepted": 0, "angle_from_the_leaving_atom": 89}, {"atoms": "Si2–F7", "group": "F", "length_ang": 1.691, "bond_order": 0.52, "charge": -0.64, "hydrogen_bonds_accepted": 0, "angle_from_the_leaving_atom": 91}, {"atoms": "Si2–O8", "group": "OH₂", "length_ang": 1.892, "bond_order": 0.4, "charge": -0.71, "hydrogen_bonds_accepted": 0, "angle_from_the_leaving_atom": 91}], "other_changing_bonds": [{"atoms": "N5–H12", "length_ang": 1.268, "bond_order": 0.46}, {"atoms": "O11–H12", "length_ang": 1.259, "bond_order": 0.39}]}, {"point": "intermediate 4", "what": "an adduct", "molecules": "Si₂H₇NOF₄ + OH⁻ + 2 H₂O", "free_energy_at_25_C_kJ_per_mol": {"ωB97M-V": 22.1, "PBE0-D3(BJ)": 23.6, "r²SCAN-D4": 6.5, "LC-ωPBE-D3(BJ)": 24.4, "CCSD(T)": 35.7, "ωB97M-V in C-PCM": 14.8}, "energy_without_thermal_terms_by_ωB97M-V_kJ_per_mol": -76.3, "centre": "Si2", "centre's_charge": 1.97, "centre's_neighbours": [{"atoms": "Si2–N5", "group": "NH₂(Si), which leaves", "length_ang": 1.954, "bond_order": 0.45, "charge": -0.96, "hydrogen_bonds_accepted": 0}, {"atoms": "Si2–F1", "group": "F", "length_ang": 1.681, "bond_order": 0.54, "charge": -0.64, "hydrogen_bonds_accepted": 0, "angle_from_the_leaving_atom": 180}, {"atoms": "Si2–F3", "group": "F", "length_ang": 1.685, "bond_order": 0.52, "charge": -0.64, "hydrogen_bonds_accepted": 0, "angle_from_the_leaving_atom": 88}, {"atoms": "Si2–F4", "group": "F", "length_ang": 1.692, "bond_order": 0.5, "charge": -0.63, "hydrogen_bonds_accepted": 0, "angle_from_the_leaving_atom": 88}, {"atoms": "Si2–F7", "group": "F", "length_ang": 1.686, "bond_order": 0.51, "charge": -0.65, "hydrogen_bonds_accepted": 0, "angle_from_the_leaving_atom": 88}, {"atoms": "Si2–O8", "group": "OH₂", "length_ang": 1.852, "bond_order": 0.43, "charge": -0.72, "hydrogen_bonds_accepted": 0, "angle_from_the_leaving_atom": 90}]}, {"point": "saddle 6", "what": "Between the two ends of its descents, H17 moves from O8 to O10 and H20 moves from O10 to O9.", "unstable_mode_per_cm": "799i", "that_mode_mostly_changes": ["O9–H20", "O10–H20"], "free_energy_at_25_C_kJ_per_mol": {"ωB97M-V": 15.3, "PBE0-D3(BJ)": 14.8, "r²SCAN-D4": -4.3, "LC-ωPBE-D3(BJ)": 15.8, "CCSD(T)": 30.9, "ωB97M-V in C-PCM": 8.7}, "energy_without_thermal_terms_by_ωB97M-V_kJ_per_mol": -72.6, "note": "By ωB97M-V, with the thermal terms, it lies under a neighbouring minimum, and so is no barrier from that side.", "centre": "Si2", "centre's_charge": 1.97, "centre's_neighbours": [{"atoms": "Si2–N5", "group": "NH₂(Si), which leaves", "length_ang": 1.97, "bond_order": 0.43, "charge": -0.95, "hydrogen_bonds_accepted": 0}, {"atoms": "Si2–F1", "group": "F", "length_ang": 1.681, "bond_order": 0.54, "charge": -0.64, "hydrogen_bonds_accepted": 0, "angle_from_the_leaving_atom": 179}, {"atoms": "Si2–F3", "group": "F", "length_ang": 1.688, "bond_order": 0.52, "charge": -0.64, "hydrogen_bonds_accepted": 0, "angle_from_the_leaving_atom": 87}, {"atoms": "Si2–F4", "group": "F", "length_ang": 1.695, "bond_order": 0.5, "charge": -0.64, "hydrogen_bonds_accepted": 0, "angle_from_the_leaving_atom": 88}, {"atoms": "Si2–F7", "group": "F", "length_ang": 1.686, "bond_order": 0.51, "charge": -0.65, "hydrogen_bonds_accepted": 0, "angle_from_the_leaving_atom": 88}, {"atoms": "Si2–O8", "group": "OH₂", "length_ang": 1.828, "bond_order": 0.46, "charge": -0.74, "hydrogen_bonds_accepted": 0, "angle_from_the_leaving_atom": 90}], "other_changing_bonds": [{"atoms": "O8–H17", "length_ang": 1.07, "bond_order": 0.58}, {"atoms": "O9–H20", "length_ang": 1.267, "bond_order": 0.39}, {"atoms": "O10–H17", "length_ang": 1.427, "bond_order": 0.26}, {"atoms": "O10–H20", "length_ang": 1.165, "bond_order": 0.48}]}, "intermediate 3", "saddle 4", "the products' complex"], "barrier_at_25_C_kJ_per_mol": {"ωB97M-V": 48.0, "PBE0-D3(BJ)": 43.4, "r²SCAN-D4": 34.9, "LC-ωPBE-D3(BJ)": 42.8, "CCSD(T)": 56.1, "ωB97M-V in C-PCM": 45.7}}, "net_reaction": {"about": "That bond's reaction with the neutral reagent, between separate molecules in the continuum with no explicit water, each at 1 mol/L but for water, which is pure. Against eight measured equilibria, ωB97M-V's net reactions are 28 kJ/mol (109%) too favourable for the four in which HF replaces a borate's OH, and 6 (47%) off on average for the rest. Against the NBS tables (Wagman et al., J. Phys. Chem. Ref. Data 11, Suppl. 2, 1982), ωB97M-V in SMD hydrates a lone HF 14 kJ/mol (43%) too weakly, and a water 4 kJ/mol (16%) too strongly, which by itself makes the side with HF too high.", "smiles": "F + F[Si](F)(F)N[SiH3] >> F[Si](F)(F)F + N[SiH3]", "free_energy_at_25_C_kJ_per_mol": {"ωB97M-V": -42.2, "PBE0-D3(BJ)": -39.2, "r²SCAN-D4": -49.1, "LC-ωPBE-D3(BJ)": -36.0, "CCSD(T)": -45.0, "ωB97M-V in C-PCM": -45.2}, "energy_without_thermal_terms_by_ωB97M-V_kJ_per_mol": -36.1}, "other_saddles_or_held_points": {"about": "These are the structures' own B3LYP-D4 energies, with no thermal terms, above the reactants' complex. None is on the paths above.", "list": [{"between": ["an adduct", "an adduct"], "is_a_saddle": true, "energy_kJ_per_mol": -24.4, "changing_bonds_ang": ["N–H 1.33", "F–H 1.36", "O–H 1.06", "O–H 1.20"]}, {"between": ["an adduct", "an adduct"], "is_a_saddle": true, "energy_kJ_per_mol": -21.4, "changing_bonds_ang": ["Si–O 2.87"]}, {"between": ["intermediate 3", "an adduct"], "is_a_saddle": true, "energy_kJ_per_mol": -17.6, "changing_bonds_ang": ["Si–F 2.65"]}, {"between": ["an adduct", "an adduct"], "is_a_saddle": true, "energy_kJ_per_mol": 2.7, "changing_bonds_ang": ["F–H 1.40", "O–H 1.23", "O–H 1.05", "O–H 1.47", "O–H 1.20", "O–H 1.05"]}, {"between": ["the reactants' complex", "an adduct"], "is_a_saddle": true, "energy_kJ_per_mol": 3.7, "changing_bonds_ang": ["Si–O 3.04"]}, {"between": ["an adduct", "an adduct"], "is_a_saddle": true, "energy_kJ_per_mol": 6.0, "changing_bonds_ang": ["Si–O 2.50", "F–H 1.07", "O–H 1.28"]}, {"between": ["an adduct", "an adduct"], "is_a_saddle": true, "energy_kJ_per_mol": 8.1, "changing_bonds_ang": ["Si–O 2.53"]}, {"between": ["the reactants' complex", "an adduct"], "is_a_saddle": true, "energy_kJ_per_mol": 20.1, "changing_bonds_ang": ["Si–O 2.17"]}]}, "starts_in_the_search": 8430, "series": ["Si–NHSiH₃, with NH₂ or F on the centre, in which what changes is the number of F groups on the centre", "Si–NHSiH₃, with OH or F on the centre, in which what changes is the number of F groups on the centre", "SiF–NHSiH₃, with F or NHSiH₃ on the centre, in which what changes is the number of NHSiH₃ groups on the centre", "SiF₃ bound to N, in which what changes is the group that leaves", "SiF₃ bound to SiH₃ through a bridge, in which what changes is the bridge", "SiF₃–NHSiH₃ with each etchant"], "structures_ang": {"the separate cluster": ["F -2.493 -0.786 0.443", "Si -0.960 -1.150 0.191", "F -0.866 -1.523 -1.352", "F -0.737 -2.488 1.025", "N 0.131 0.044 0.590", "Si 0.981 1.204 -0.412", "H 0.312 0.137 1.595", "H 0.671 2.580 0.040", "H 0.517 0.998 -1.800", "H 2.444 0.985 -0.320"], "the reactants' complex": ["F 1.011 2.575 0.283", "Si 1.080 1.369 1.328", "F -0.216 1.583 2.234", "F 2.333 1.690 2.260", "N 1.189 -0.142 0.655", "Si 2.482 -1.309 0.631", "F -1.034 -0.901 -0.751", "O -2.774 0.156 0.889", "O -0.739 1.180 -2.312", "O -2.433 2.579 -0.534", "O -0.259 -3.389 -1.028", "H 0.334 -0.442 0.131", "H 2.135 -2.508 1.432", "H 2.745 -1.735 -0.764", "H 3.690 -0.670 1.200", "H -2.116 -0.299 0.296", "H -2.321 0.240 1.742", "H -0.818 0.357 -1.759", "H 0.186 1.453 -2.218", "H -2.623 1.801 0.035", "H -1.822 2.211 -1.208", "H -0.555 -2.445 -0.946", "H 0.524 -3.353 -1.595"], "saddle 1": ["F -0.565 -2.771 0.807", "Si -0.361 -1.483 1.727", "F 1.153 -1.599 2.220", "F -1.252 -1.734 3.025", "N -0.752 -0.042 1.001", "Si -1.862 1.240 1.394", "F 1.161 -0.623 -0.968", "O 2.082 1.713 -0.280", "O 2.329 -2.953 -0.898", "O -0.759 0.072 -2.589", "O -0.242 2.682 -1.594", "H -0.175 0.082 0.154", "H -1.137 2.504 1.659", "H -2.602 0.828 2.608", "H -2.813 1.461 0.279", "H 1.992 1.759 0.683", "H 1.803 0.786 -0.518", "H 1.681 -3.556 -0.507", "H 1.869 -2.071 -0.920", "H -0.028 -0.270 -2.005", "H -1.571 -0.299 -2.214", "H 0.569 2.451 -1.090", "H -0.522 1.822 -1.976"], "intermediate 1": ["F 0.700 -2.968 -0.629", "Si -0.743 -2.062 -0.577", "F -0.789 -2.274 1.061", "F -1.519 -3.261 -1.383", "N 0.029 -0.736 -1.337", "Si 1.685 -0.610 -1.822", "F -2.231 -1.208 -0.471", "O -0.521 0.114 2.635", "O -0.082 2.578 -0.353", "O 1.616 1.377 1.453", "O -2.248 1.273 0.798", "H -0.536 0.099 -1.481", "H 2.634 -0.703 -0.680", "H 1.856 0.727 -2.445", "H 2.081 -1.637 -2.819", "H -1.197 0.568 2.074", "H 0.913 0.856 1.919", "H -0.052 3.533 -0.192", "H -0.537 -0.801 2.304", "H 0.602 2.193 0.249", "H 2.214 0.714 1.074", "H -1.542 1.783 0.333", "H -2.333 0.445 0.286"], "saddle 2": ["F 0.361 -1.161 -0.719", "Si 0.357 0.262 -1.687", "F 1.692 0.758 -0.792", "F 0.291 1.805 -2.354", "N -1.326 -0.031 -2.047", "Si -2.282 -1.391 -1.611", "F 1.208 -0.428 -2.927", "O -0.645 1.390 0.334", "O 2.493 2.305 1.397", "O 0.605 0.684 2.711", "O 1.437 -1.703 1.715", "H 1.071 -1.559 0.816", "H -1.727 -2.688 -2.084", "H -3.620 -1.217 -2.239", "H -2.498 -1.527 -0.144", "H 0.999 -2.505 2.039", "H -1.554 1.057 0.339", "H 2.275 1.873 0.550", "H 1.896 1.849 2.024", "H 0.143 0.634 3.561", "H -0.271 1.136 1.210", "H -1.796 0.695 -2.584", "H 0.890 -0.239 2.491"], "intermediate 2": ["F -1.111 1.095 0.072", "Si -0.937 -0.625 0.104", "F -2.579 -0.840 -0.260", "F -1.286 -0.602 1.766", "N -0.372 -0.602 -1.623", "Si -0.209 -2.042 -2.564", "F -0.649 -2.302 0.193", "O 1.263 1.094 2.899", "O 0.887 -0.367 0.708", "O 2.143 0.538 -1.501", "O -0.767 2.766 2.160", "H -0.827 0.149 -2.146", "H -1.388 -2.952 -2.568", "H 0.020 -1.638 -3.980", "H 0.968 -2.837 -2.131", "H 1.050 0.612 3.713", "H 1.490 0.038 0.034", "H -1.553 2.768 2.726", "H -0.994 2.174 1.407", "H 0.527 1.747 2.782", "H 2.077 1.499 -1.618", "H 1.008 0.146 1.562", "H 1.236 0.181 -1.735"], "saddle 3": ["F -1.206 -1.529 0.089", "Si -0.388 -0.811 1.394", "F -0.099 -2.310 2.119", "F -1.848 -0.620 2.228", "N 1.207 -0.886 0.393", "Si 2.754 -0.662 1.207", "F 0.447 0.016 2.623", "O 0.837 0.854 -1.374", "O -0.762 0.891 0.634", "O -1.399 1.072 -2.855", "O -3.049 1.203 -0.684", "H 1.209 -1.774 -0.118", "H 3.817 -1.085 0.257", "H 2.899 -1.470 2.439", "H 2.947 0.773 1.510", "H 1.562 1.493 -1.433", "H -0.161 1.087 -0.160", "H -3.639 0.435 -0.647", "H -2.559 1.115 -1.544", "H 1.123 -0.020 -0.562", "H -0.529 0.977 -2.376", "H -1.691 0.973 0.266", "H -1.475 0.280 -3.406"], "intermediate 3": ["F -0.084 -2.742 2.042", "Si -0.269 -1.688 0.731", "F -1.952 -1.998 0.646", "F 1.400 -1.314 0.719", "N -0.455 -0.546 -0.886", "Si -2.118 -0.163 -1.439", "F 0.013 -2.968 -0.362", "O -0.548 -0.291 1.736", "O 2.970 0.116 -1.062", "O 0.727 2.021 1.937", "O 0.994 2.089 -0.753", "H 0.053 0.344 -0.746", "H -2.861 0.465 -0.331", "H -2.760 -1.391 -1.941", "H -1.990 0.810 -2.552", "H 0.274 1.129 1.905", "H -1.457 -0.239 2.060", "H 2.386 0.902 -1.088", "H 2.495 -0.479 -0.450", "H 0.925 2.200 0.231", "H 1.568 1.865 2.392", "H 0.055 -1.016 -1.643", "H 0.633 2.896 -1.146"], "saddle 4": ["F 1.210 -0.950 -2.715", "Si 1.231 0.525 -1.961", "F 2.554 -0.021 -1.067", "F -0.228 0.875 -2.747", "N -0.657 -1.277 -0.404", "Si 0.146 -2.628 0.301", "F 2.136 1.464 -2.959", "O 0.770 1.444 -0.637", "O -1.482 0.745 2.220", "O 1.236 0.811 1.924", "O -1.852 2.163 -0.114", "H -1.088 -0.590 0.212", "H -0.719 -3.550 1.096", "H 0.759 -3.426 -0.789", "H 1.201 -2.131 1.220", "H -0.168 1.742 -0.621", "H 1.154 1.010 0.952", "H -1.819 1.663 0.738", "H -1.743 1.216 3.026", "H -0.490 0.748 2.225", "H 1.610 -0.082 1.967", "H -1.259 -1.442 -1.210", "H -2.500 1.690 -0.657"], "the products' complex": ["F -0.211 -0.888 -2.484", "Si 1.115 -0.018 -1.893", "F 0.167 1.335 -1.842", "F 2.427 0.931 -1.379", "N -1.628 -1.039 0.443", "Si -2.897 -1.259 -0.725", "F 1.907 -0.310 -3.301", "O 1.220 -1.037 -0.601", "O -1.025 1.674 0.800", "O 1.074 1.523 2.539", "O 2.743 -0.409 1.570", "H -0.668 -1.217 0.124", "H -2.776 -2.492 -1.548", "H -4.169 -1.332 0.039", "H -2.956 -0.095 -1.640", "H -1.769 -1.509 1.339", "H 1.853 -0.789 0.119", "H -1.317 0.722 0.737", "H 2.190 0.328 1.939", "H 0.319 1.618 1.900", "H 1.472 2.405 2.591", "H -0.664 1.856 -0.084", "H 3.595 0.000 1.356"], "saddle 5": ["F -0.102 1.296 -2.151", "Si -1.227 1.014 -0.918", "F -1.810 2.597 -1.067", "F -2.204 0.762 0.448", "N -0.536 -0.738 -0.722", "Si -1.502 -1.940 0.139", "F -2.409 0.455 -1.991", "O 0.059 1.705 0.284", "O 2.609 1.484 -0.418", "O 0.695 0.310 2.448", "O 1.751 -0.862 0.343", "H 0.620 -0.802 -0.207", "H -1.408 -1.707 1.596", "H -0.910 -3.272 -0.158", "H -2.921 -1.968 -0.282", "H -0.354 -1.081 -1.671", "H 0.994 1.748 -0.078", "H 2.452 0.514 -0.202", "H 2.780 1.514 -1.372", "H -0.018 -0.237 2.811", "H 0.150 1.235 1.166", "H 2.121 -1.747 0.213", "H 1.169 -0.280 1.791"], "intermediate 4": ["F -0.703 0.379 3.296", "Si 0.125 0.008 1.881", "F 1.564 -0.253 2.717", "F 0.485 1.637 1.602", "N 1.086 -0.420 0.234", "Si 2.342 0.730 -0.337", "F -0.319 -1.616 1.977", "O -1.429 0.288 0.913", "O -0.565 -0.625 -1.993", "O -2.365 -1.669 -0.535", "O -1.345 1.688 -1.275", "H 1.517 -1.338 0.393", "H 1.672 1.899 -0.937", "H 3.125 0.022 -1.378", "H 3.234 1.112 0.773", "H -1.383 0.964 0.156", "H -1.837 -0.538 0.489", "H -0.276 -0.903 -2.872", "H -0.614 2.321 -1.328", "H -1.657 -1.373 -1.225", "H -2.102 -2.556 -0.249", "H 0.442 -0.575 -0.594", "H -0.997 0.820 -1.709"], "saddle 6": ["F -0.727 0.368 3.306", "Si 0.104 -0.006 1.893", "F 1.546 -0.252 2.736", "F 0.474 1.624 1.610", "N 1.102 -0.441 0.252", "Si 2.339 0.730 -0.323", "F -0.312 -1.636 2.000", "O -1.418 0.245 0.913", "O -0.622 -0.671 -2.023", "O -2.282 -1.591 -0.523", "O -1.346 1.742 -1.296", "H 1.551 -1.347 0.431", "H 1.649 1.884 -0.928", "H 3.137 0.032 -1.360", "H 3.218 1.126 0.792", "H -1.376 0.959 0.214", "H -1.819 -0.601 0.395", "H -0.544 -1.078 -2.897", "H -0.597 2.353 -1.364", "H -1.505 -1.241 -1.318", "H -2.003 -2.467 -0.218", "H 0.466 -0.622 -0.560", "H -1.036 0.889 -1.731"]}, "run_times": ["search by a learned potential (OrbMol-v2) plus a model of solvation, 2 runs (13 to 23 atoms): 417 to 1,491 s each on 16 vCPUs (AMD EPYC).", "convergence of saddles, with the descents to their ends, by B3LYP-D4 in C-PCM water, in PySCF, 14 runs (23 atoms): 264 to 628 s each on 8 vCPUs (AMD EPYC, Intel Xeon).", "relaxation of the lowest candidates by B3LYP-D4 in C-PCM water, in PySCF, 7 runs (23 atoms): 74 to 494 s each on 8 vCPUs (AMD EPYC, Intel Xeon).", "vibrations by B3LYP-D4 in C-PCM water, in PySCF, 12 runs (23 atoms): 428 to 621 s each on 16 vCPUs (AMD EPYC, Intel Xeon).", "def2-TZVPD single points in PySCF, in four functionals in SMD water, and in ωB97M-V also in C-PCM and a vacuum, 23 runs (2 to 23 atoms): 11 to 1,546 s each on 4 vCPUs (AMD EPYC, Intel Xeon).", "search by a learned potential (OrbMol-v2) plus a model of solvation, 4 runs (2 to 10 atoms): 11 to 213 s each on 4 vCPUs (AMD EPYC, Intel Xeon).", "relaxation of the lowest candidates by B3LYP-D4 in C-PCM water, in PySCF, 5 runs (2 to 13 atoms): 12 to 163 s each on 4 vCPUs (AMD EPYC, Intel Xeon).", "vibrations by B3LYP-D4 in C-PCM water, in PySCF, 5 runs (2 to 13 atoms): 7 to 176 s each on 4 vCPUs (AMD EPYC)."]}